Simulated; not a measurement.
{"formula": "La2NiPt4Sn3", "space_group": "P-4m2", "property": "magnetic ground state among collinear orders", "method": {"name": "r²SCAN", "program": "dft", "known_error": "On metals of V to Ni other than oxides and halides in our tests, it told rightly whether a magnet has a net moment or is an antiferromagnet in 82 of 96, made strong magnets' net moments 14% too large on average, and gave moments to 13 of 22 that have no magnetic order. Its competing phases and elements may have used any of our builds. Put on one zero, their energies agreed within 0.13 meV per atom in nine of ten, but about one magnetic run in fifty ended in another state."}, "notes": ["The moments are spins alone, and a site's is that within a sphere whose radius is about 0.4 of its atom's shortest bond.", "The values with spin–orbit coupling rest on a further run, with no atom moved and the spins started along c. All the others leave it out.", "Moments that are too large can reverse the polarisation's sign, as they do in iron.", "In our tests r²SCAN made most magnetic metals' net moments too large, a few by over half. A weak moment can be several times too large, and even a large one may not be real."], "caution": "Some of these results are doubtful; see the notes after them.", "structure": {"cell": {"a": 4.475, "c": 10.782}, "sites": [["La", "2g", 0, 0.5, 0.2358], ["Ni", "1a", 0, 0, 0], ["Pt", "1c", 0.5, 0.5, 0.5], ["Pt", "1d", 0, 0, 0.5], ["Pt", "2g", 0, 0.5, 0.8733], ["Sn", "1b", 0.5, 0.5, 0], ["Sn", "2g", 0, 0.5, 0.6322]], "relaxed_in": "r²SCAN", "starting_structure": "a calculated one from the Alexandria database"}, "values": {"magnetic_order": "ferromagnetic", "kind_of_order_is_decided_in_this_method": false, "net_moment_μB_per_formula_unit": 0.23, "magnetisation_T": 0.013, "site_moments_μB": {"Ni": 0.23}, "spin_polarisation_at_fermi_level_percent": -15, "with_spin_orbit": {"sizes_of_spin_moments_μB": {"Ni": 0.4}, "net_spin_moment_μB_per_formula_unit": 0.47}, "without_it_on_the_same_k_points": {"sizes_of_spin_moments_μB": {"Ni": 0.39}, "net_spin_moment_μB_per_formula_unit": 0.48}, "list_of_orders": [{"order": "parallel spins (0.3 μB on Ni)", "energy_meV_per_magnetic_atom": 0}, {"order": "spins opposed in all of the Ni–Ni pairs at 4.47 Å and none at 10.78 Å", "energy_meV_per_magnetic_atom": 4.7}, {"order": "spins opposed in half of the Ni–Ni pairs at 4.47 Å and all at 10.78 Å", "energy_meV_per_magnetic_atom": 5.4}, {"order": "spins opposed in none of the Ni–Ni pairs at 4.47 Å and all at 10.78 Å (0.4 μB on Ni)", "energy_meV_per_magnetic_atom": 5.4}]}, "ground_state": {"method": "r²SCAN", "program": "dft", "energy_above_hull_meV_per_atom": 92}, "notes_on_the_results": {"notes": ["By their coarse meshes of k-points, the list's energies can be several meV off.", "The polarisation is averaged over about 0.1 eV, and is negative since it favours the minority spin.", "The magnetic order is undecided, since the lowest states are too close to rank with confidence. The values are for one of them. DFT often gives a metal weak moments that the real one lacks, so this one's may not be real.", "This is the lowest state found from seven collinear starts. The list's distances and energies, per Ni, are from rougher runs with fewer k-points, on the structure relaxed from parallel spins. The list leaves out further states, from +5.6 up.", "Its states at the Fermi level have no value with spin–orbit coupling, since the ground state and the further runs with it and without it don't all have the same net moment, which may or may not be the coupling's doing."]}}